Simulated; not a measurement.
{"formula": "SrFe12O19", "space_group": "P6_3/mmc", "property": "relaxed structure and ground state", "method": {"name": "LAK", "program": "VASP 6.6.1", "in_general": "The crystal is relaxed with density functional theory in VASP, a plane-wave PAW code, using LAK, a meta-GGA functional, with spin. DFT starts from a learned potential's guess (PET-MAD or PET-OMat) where that lies near the starting structure, and from the starting structure too where the guess goes far. A few collinear magnetic orders are tried wherever a moment survives, and the relaxation keeps the starting symmetry unless such an order lowers it. All this is at 0 K, for perfectly ordered crystals, without zero-point energy, spin–orbit coupling, a Hubbard U or long-range dispersion forces. VASP gives the energies, forces and stresses, and our own optimiser moves the atoms and the cell, with the stress corrected for the finite cutoff."}, "structure": {"cell": {"a": 5.919, "c": 23.203}, "sites": [["Sr", "2c", "1/3", "2/3", 0.25], ["Fe", "2a", 0, 0, 0], ["Fe", "2b", 0, 0, 0.25], ["Fe", "4f", "1/3", "2/3", 0.5267], ["Fe", "4f", "1/3", "2/3", 0.691], ["Fe", "12k", 0.169, 0.338, 0.1094], ["O", "4e", 0, 0, 0.1516], ["O", "4f", "1/3", "2/3", 0.0555], ["O", "6h", 0.8184, 0.6368, 0.25], ["O", "12k", 0.1573, 0.3146, 0.5524], ["O", "12k", 0.4962, 0.9924, 0.1515]], "relaxed_in": "LAK", "starting_structure": "a measured one from the Crystallography Open Database", "before_relaxation": {"space_group": "P6_3/mmc", "cell": {"a": 5.886, "c": 23.054}, "sites": [["Sr", "2c", "1/3", "2/3", 0.25], ["Fe", "2a", 0, 0, 0], ["Fe", "2b", 0, 0, 0.25], ["Fe", "4f", "1/3", "2/3", 0.5258], ["Fe", "4f", "1/3", "2/3", 0.6902], ["Fe", "12k", 0.1674, 0.3348, 0.1091], ["O", "4e", 0, 0, 0.1527], ["O", "4f", "1/3", "2/3", 0.0602], ["O", "6h", 0.8185, 0.637, 0.25], ["O", "12k", 0.1596, 0.3192, 0.5553], ["O", "12k", 0.4871, 0.9742, 0.1533]]}}, "values": {"volume_Å3_per_atom": 11.0, "density_g_per_cm3": 5.01, "formation_energy_eV_per_atom": -1.942, "band_gap_eV": 1.31, "least_direct_gap_eV": 1.68, "magnetic_order": "ferrimagnetic", "net_spin_moment_μB_per_formula_unit": 20.0, "largest_atomic_spin_moment_μB": 3.92}, "measured": ["Measured at 293 K: a = 5.886 Å and c = 23.054 Å (Lepoittevin, Journal of Solid State Chemistry, 2016; COD 1561394). The relaxed volume is 1.8% larger. In the measured cell, the relaxed fractional coordinates put every atom within 0.11 Å of its measured place."], "notes_on_the_results": {"notes": ["Relaxed SrFe₁₂O₁₉: space group P6_3/mmc, 64 atoms in the primitive cell, 11.00 Å³ per atom, 5.01 g/cm³", "Neighbours: Sr has 12 O (6 at 2.83 and 6 at 2.96 Å) [SrO₁₂ anticuboctahedron]. Fe1, Fe4 and Fe5 have 6 O at 1.94 to 2.14 Å [FeO₆ octahedron, angles 81 to 100°]. Fe2 has 5 O (3 at 1.86 and 2 at 2.28 Å) [distorted FeO₅ trigonal bipyramid]. Fe3 has 4 O (3 at 1.90 and 1 at 1.91 Å) [FeO₄ tetrahedron]. O1 has 4 Fe (3 at 1.99 and 1 at 2.28 Å). O2 and O4 have 4 Fe at 1.90 to 2.14 Å. O3 has 3 Fe (1 at 1.86 and 2 at 2.07 Å) and 2 Sr at 2.96 Å. O5 has 3 Fe (2 at 1.94 and 1 at 1.97 Å) and 1 Sr at 2.83 Å. The shortest Fe–Fe distance is 2.74 Å and Sr–Fe 3.42 Å.", "Formation energy: −1.942 eV per atom, from fcc Sr (space group Fm-3m), ferromagnetic bcc Fe (space group Im-3m) and O₂ molecules.", "Magnetism: undecided, since a doubled cell would be over our limit of 80 atoms, and so no order that alternates from cell to cell was tried. The results here are for the lowest order that was found without doubling the cell, which is ferrimagnetic, with a net moment of 20.00 μB per formula unit (μ₀M = 0.662 T). Spins are parallel out to 3.07 Å, and opposed in all of the Fe1–Fe3 pairs at 3.47 Å and in all of the Fe4–Fe5 pairs at 3.51 Å. The moments within atomic spheres, whose radii are about 0.4 of each atom's shortest bond and so grow with it, are Fe1 3.92, Fe2 3.67, Fe3 −3.68, Fe4 −3.83, Fe5 3.86, O1 0.44, O2 0.11, O3 0.04, O4 0.10, O5 0.21 μB.", "This is the lowest state found from 11 collinear starts. On the structure relaxed from parallel spins, rougher runs with fewer k-points give the states these energies in meV per Fe, by the share of pairs that are opposed: this order (none of Fe4–Fe4 at 2.76 Å, none of Fe1–Fe5 at 3.10 Å, all of Fe1–Fe3 at 3.51 Å, none of Fe2–Fe5 at 3.71 Å and all of Fe2–Fe4 at 3.72 Å), −268; all of Fe4–Fe4 at 2.76 Å, none of Fe1–Fe5 at 3.10 Å, all of Fe1–Fe3 at 3.51 Å, half of Fe2–Fe5 at 3.71 Å and half of Fe2–Fe4 at 3.72 Å, −247; none of Fe4–Fe4 at 2.76 Å, none of Fe1–Fe5 at 3.10 Å, all of Fe1–Fe3 at 3.51 Å, all of Fe2–Fe5 at 3.71 Å and none of Fe2–Fe4 at 3.72 Å, −231; parallel, 0. With each relaxed and with the full k-points, this state lies 284 meV per Fe below parallel spins. The list leaves out further states, from −188 up.", "Band gap (LAK): 1.31 eV, from the top of the valence bands at a point near k = (0.05, 0, 0) in the majority spin to the bottom of the conduction bands at Γ in the other. At their nearest, the two edges' k-points lie 0.06 Å⁻¹ apart. The least direct gap within one spin is 1.68 eV, at Γ. Here k is in the reciprocal axes of the conventional cell."]}, "run_times": {"this_calculation": ["The learned potential PET-OMat, first guess at the structure, which DFT may not use (64 atoms): 16 s on 4 vCPUs (Intel Xeon).", "VASP, LAK single point, 14 runs (64 atoms, spin-polarised): from 18 min (16 k-points, light settings) to 2.6 h (72 k-points) on 16 vCPUs, summing to 11 h.", "VASP, LAK single point (64 atoms, 16 k-points, light settings): 3.5 h on 4 vCPUs (AMD EPYC).", "The learned potential PET-OMat, finite-difference Hessian to precondition DFT's relaxation, 2 runs (64 atoms): 17 to 18 s each on 4 vCPUs (AMD EPYC).", "VASP, LAK relaxation, 2 runs (64 atoms, spin-polarised): 94 min (16 k-points, 5 steps) and 1.9 h (9 k-points, 4 steps) on 16 vCPUs (AMD EPYC).", "VASP, LAK single point with band energies (64 atoms, 50 k-points, bands at 31 k-points, spin-polarised): 2.4 h on 32 vCPUs (AMD EPYC).", "Together these used 324 vCPU-hours."]}}